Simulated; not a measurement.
{"formula": "C16H10AgClN4O6", "space_group": "P-1", "property": "Bader charges", "method": {"name": "r²SCAN+rVV10, with Bader's analysis of the density", "program": "our DFT code", "known_error": "In our tests on over 100 crystals, our DFT code's and VASP's mean charges of an element differed by 0.01 e in the median, and by about 0.3 e at most, in perchlorates, where our DFT code's match a calculation with all the electrons."}, "notes": ["Sites are numbered by element in the order of the structure's list, and are given only where an element's atoms differ by 0.05 e or more.", "A Bader charge is not an oxidation state: in a salt it's usually smaller, and in an alloy it also counts how the atoms share the space.", "Our own script averages the atoms' charges, and gives any maximum of the density on a bond between two like atoms of a non-metal or metalloid to those atoms.", "The remaining notes are on the crystal's structure and ground state.", "r²SCAN+rVV10 puts Cu's and Ag's filled d levels too high, so such a compound's gap is typically 0.6 to 1.1 eV too narrow, and can close."], "values": {"mean_charges_e": {"Ag": 0.71, "C": 0.28, "O": -1.1, "N": -1.03, "H": 0.22, "Cl": 3.32}, "charges_of_unlike_sites_e": {"C1": -0.01, "C2": 0.02, "C3": 0.0, "C4": 0.08, "C5": -0.02, "C6": 1.16, "C7": 0.01, "C8": 0.95, "C9": 1.16, "C10": 0.96, "C11": 0.04, "C12": 0.09, "C13": 0.0, "C14": 0.0, "C15": 0.01, "C16": 0.02, "O1": -1.14, "O2": -1.22, "O3": -1.06, "O4": -1.07, "O5": -1.04, "O6": -1.06, "N1": -0.76, "N2": -0.78, "N3": -1.26, "N4": -1.32, "H1": 0.14, "H2": 0.11, "H3": 0.1, "H4": 0.11, "H5": 0.62, "H6": 0.62, "H7": 0.11, "H8": 0.14, "H9": 0.1, "H10": 0.13}, "mean_basin_volumes_Å3": {"Ag": 22.6, "C": 10.0, "O": 16.7, "N": 16.9, "H": 5.0, "Cl": 5.5}}, "structure": {"cell": {"a": 9.059, "b": 9.568, "c": 10.36, "alpha": 69.84, "beta": 78.67, "gamma": 84.4}, "sites": [["Ag", "2i", 0.1238, 0.3605, 0.0768], ["C", "2i", 0.0427, 0.7663, 0.2691], ["C", "2i", 0.046, 0.6854, 0.5165], ["C", "2i", 0.0631, 0.205, 0.468], ["C", "2i", 0.0653, 0.1228, 0.7147], ["C", "2i", 0.0987, 0.6715, 0.3846], ["C", "2i", 0.1056, 0.5857, 0.6364], ["C", "2i", 0.1182, 0.1086, 0.5833], ["C", "2i", 0.1212, 0.0212, 0.8326], ["C", "2i", 0.2553, 0.4183, 0.7423], ["C", "2i", 0.2858, 0.0263, 0.189], ["C", "2i", 0.3775, 0.3089, 0.7569], ["C", "2i", 0.3954, 0.908, 0.2116], ["C", "2i", 0.4315, 0.2507, 0.6494], ["C", "2i", 0.4439, 0.8441, 0.1066], ["C", "2i", 0.4419, 0.2635, 0.8774], ["C", "2i", 0.4555, 0.8587, 0.3349], ["O", "2i", 0.2247, 0.495, 0.614], ["O", "2i", 0.2651, 0.5532, 0.0968], ["O", "2i", 0.3334, 0.7548, 0.6728], ["O", "2i", 0.4187, 0.1587, 0.3782], ["O", "2i", 0.4601, 0.4174, 0.2902], ["O", "2i", 0.4652, 0.7288, 0.8567], ["N", "2i", 0.0643, 0.5654, 0.7693], ["N", "2i", 0.1607, 0.4568, 0.8378], ["N", "2i", 0.1673, 0.9373, 0.9274], ["N", "2i", 0.1986, 0.1244, 0.1659], ["H", "2i", 0.0848, 0.757, 0.1669], ["H", "2i", 0.1042, 0.1944, 0.3663], ["H", "2i", 0.1842, 0.5875, 0.3719], ["H", "2i", 0.2021, 0.0226, 0.5732], ["H", "2i", 0.3202, 0.617, 0.0092], ["H", "2i", 0.3405, 0.5102, 0.1561], ["H", "2i", 0.3838, 0.2888, 0.5548], ["H", "2i", 0.3907, 0.8781, 0.0153], ["H", "2i", 0.4053, 0.3148, 0.957], ["H", "2i", 0.4164, 0.9071, 0.4159], ["Cl", "2i", 0.4792, 0.7283, 0.7146]], "relaxed_in": "r²SCAN+rVV10", "starting_structure": "a measured one from the Crystallography Open Database"}, "ground_state": {"method": "r²SCAN+rVV10", "program": "our DFT code", "energy_above_hull_meV_per_atom": 505, "magnetic_order": "none"}, "notes_on_the_results": {"notes": ["The remaining notes are on the crystal's structure and ground state.", "Its volume ends 7% smaller than in the measured structure from which it began. The calculation leaves out thermal and zero-point expansion."]}, "run_times": {"this_property": ["Our DFT code, r²SCAN+rVV10 single point with Bader charges (76 atoms, 48 k-points): 85 s on 16 vCPUs (AMD EPYC)."]}}